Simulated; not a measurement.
{"subject": "Diffusion of Si along the Σ5 (310)[001] symmetric tilt boundary of Ag (fcc)", "series": ["Solutes and the host's own atoms diffusing along the Σ5 (310)[001] symmetric tilt boundary of Ag (fcc), in which the moving element changes", "Diffusion of Si along grain boundaries of Ag (fcc), in which the boundary changes", "Diffusion of Si along the Σ5 (310)[001] symmetric tilt boundary of metals, in which the host changes"], "method": "Plane-wave PAW r²SCAN, at a cutoff of 420 eV, with no spin–orbit coupling, zero-point energy, tunnelling or entropy. The periodic cell has 160 sites and one defect, 10.5 Å from its images. Its size is fixed, as are the atoms at its second boundary, 13.4 Å away. The perfect crystal's cell has 108 sites, and meshes that are about as dense. A learned potential proposed the defect's forms and the hops between them, some of several atoms at once, within about 4.5 Å of the boundary. An optimiser of ours then relaxed on r²SCAN's forces the forms that might be lowest, and the forms and saddles of the lowest routes, aiming at 0.03 eV/Å, on 4 k-points and with a Gaussian smearing of 0.25 eV. Those runs had no spin. It passed by those of the host's hops that the potential, corrected by the case's DFT results, put about 0.3 eV or more under their route's top. Hops in which atoms pass from site to site in a ring round the cell were left out. Each relaxed hop was traced from end to end, in steps that move no atom by more than about 1 Å, so a short one may have no points but its ends and its top. No frequencies were calculated. Each energy is a single point on 19 k-points, with a search for lower electronic states, extrapolated from a smearing of 0.15 eV. There the program solves a few k-points and interpolates to the rest, and the search's trials take a coarser mesh. The other methods are such single points on r²SCAN's deciding structures, on 19 k-points, scaled to their own volume of Ag: PBEsol (330 eV, lengths × 0.9869) and RPBE (330 eV, lengths × 1.0255). Lengths, charges and moments are r²SCAN's. A route is a chain of hops that carries Si on without end, at least partly along the named direction, and its migration barrier is its highest point over that defect's lowest form. A guest and its vacancy or extra atom travel together, within about half the cell's width, so routes on which they part are left out. Each activation energy counts from the lowest state in its own cell, so where the boundary binds the mover it can have a higher one than the crystal and still carry more. An activation energy adds the cost of forming that defect from the lowest state of Si in the same cell, with the host's atoms taken from or given to the perfect crystal.", "known_errors": "In random cases without a gap, a second search, twice as hard and on another potential, changed the easiest direction's value by 0.03 eV on average (2% of the mean value), and by over 0.1 eV in 4 of 32, and the other direction's by 0.02 eV on average (1% of the mean value), and by over 0.1 eV in 3 of 32. In tests, mostly of metals' grain boundaries, a new search in a cell of about twice the area changed the easiest direction's value by 0.15 eV on average (8% of the mean value), and by over 0.1 eV in 7 of 12, and the other direction's by 0.13 eV on average (6% of the mean value), and by over 0.1 eV in 3 of 11. One ordered boundary or interface at 0 K isn't a real one, which is more disordered and has many routes.", "lab_check": "This sort missed its lab check, of activation energies in metals. Differences between guests in one metal were off by 0.41 eV, or 148% of their measured size. Differences between metals' self-diffusion were off by 0.50 eV, or 54% of their measured size. Most guests' measurements are of the triple product, which includes segregation, and were compared with the route's top over the guest in the perfect crystal. The median of three of our higher-energy boundaries stood for a polycrystal. Each was taken in its easiest direction, though a real polycrystal needs the harder ones too.", "clean_boundary": {"method": "r²SCAN", "crystal": "fcc", "sigma": 5, "disorientation_deg": 36.87, "energy_J_m2": 0.552, "excess_volume_A": 0.39, "work_of_separation_J_m2": 1.64, "roomiest_hole_radius_A": 2.33, "roomiest_hole_radius_in_the_bulk_A": 2.05, "repeat_in_coincidence_cells": 1, "found_by": "A search of 2,665 trials on interatomic potentials, ranked by the learned PET-MAD, varied the grains' slide, the boundary's number of atoms and its repeat, at the crystal's composition. r²SCAN relaxed the lowest candidates, and this is the lowest of those that ended soundly, or the simplest that ties with it."}, "doubts": ["Some of these results are doubtful; see the notes after them."], "in_the_perfect_crystal": [{"defect": "Si on a site", "searched": {"PET-MAD": {"starts": 5, "forms": 1}, "r²SCAN": {"forms": 1}}, "forms": [{"form": "A", "Si": {"neighbours_A": {"Ag": [2.87, 2.87, 2.87, 2.87, 2.87, 2.87, 2.87, 2.88, 2.88, 2.88, 2.88, 2.88]}, "next_atom_beyond_those_A": 4.12, "Voronoi_volume_A3": 16.8, "from_the_nearest_Ag_site_A": 0.0, "Bader_charge_e": -0.01}, "over_the_lowest_form_eV": {"r²SCAN": 0.0}}], "lowest_form_over_the_lowest_state_of_Si_here_eV": {"r²SCAN": 0.0, "PBEsol": 0.0, "RPBE": 0.0}}, {"defect": "Si in place of Ag, with one Ag vacancy", "searched": {"PET-MAD": {"starts": 20, "forms": 5, "paths": 9}, "r²SCAN": {"forms": 3, "paths": 2}}, "forms": [{"form": "A", "Si": {"neighbours_A": {"Ag": [2.81, 2.81, 2.82, 2.82, 2.83, 2.86, 2.86, 2.87, 2.87, 2.88, 2.88]}, "next_atom_beyond_those_A": 4.1, "Voronoi_volume_A3": 17.4, "from_the_nearest_Ag_site_A": 0.02, "Bader_charge_e": -0.0}, "emptiest_Ag_site_before_it_was_emptied": {"neighbours_A": {"Ag": [2.9, 2.9, 2.9, 2.9, 2.9, 2.9, 2.9, 2.9, 2.9, 2.9, 2.9, 2.9]}, "next_atom_beyond_those_A": 4.11, "Voronoi_volume_A3": 17.3}, "nearest_atom_to_that_site_now_A": 2.8, "Si_to_that_A": 2.92, "over_the_lowest_form_eV": {"r²SCAN": 0.0}}, {"form": "B", "Si": {"neighbours_A": {"Ag": [2.82, 2.82, 2.82, 2.84, 2.86, 2.86, 2.88, 2.88, 2.91, 2.91, 2.92, 2.93]}, "next_atom_beyond_those_A": 4.12, "Voronoi_volume_A3": 16.7, "from_the_nearest_Ag_site_A": 0.08, "Bader_charge_e": -0.01}, "emptiest_Ag_site_before_it_was_emptied": {"neighbours_A": {"Ag": [2.9, 2.9, 2.9, 2.9, 2.9, 2.9, 2.9, 2.9, 2.9, 2.9, 2.9, 2.9]}, "next_atom_beyond_those_A": 4.11, "Voronoi_volume_A3": 17.3}, "nearest_atom_to_that_site_now_A": 2.86, "Si_to_that_A": 4.03, "over_the_lowest_form_eV": {"r²SCAN": 0.05}}, {"form": "C", "Si": {"neighbours_A": {"Ag": [2.85, 2.86, 2.87, 2.87, 2.87, 2.87, 2.88, 2.88, 2.88, 2.88, 2.88, 2.89]}, "next_atom_beyond_those_A": 4.1, "Voronoi_volume_A3": 16.8, "from_the_nearest_Ag_site_A": 0.02, "Bader_charge_e": -0.01}, "emptiest_Ag_site_before_it_was_emptied": {"neighbours_A": {"Ag": [2.9, 2.9, 2.9, 2.9, 2.9, 2.9, 2.9, 2.9, 2.9, 2.9, 2.9, 2.9]}, "next_atom_beyond_those_A": 4.11, "Voronoi_volume_A3": 17.3}, "nearest_atom_to_that_site_now_A": 2.84, "Si_to_that_A": 6.48, "over_the_lowest_form_eV": {"r²SCAN": 0.1}}], "lowest_form_over_the_lowest_state_of_Si_here_eV": {"r²SCAN": 0.74, "PBEsol": 0.9, "RPBE": 0.59}, "main_hops": [{"hop": 1, "between_forms": ["A", "A"], "atoms_that_move_A": [["Ag", 2.7]], "Ag_at_the_top": {"neighbours_A": {"Si": [2.53], "Ag": [2.68, 2.71, 2.77, 2.98, 2.98]}, "next_atom_beyond_those_A": 3.3, "Voronoi_volume_A3": 21.5, "Bader_charge_e": -0.01}, "top_over_its_two_ends_eV": {"r²SCAN": [0.38, 0.38]}, "top_over_the_lowest_form_eV": {"r²SCAN": 0.38}}, {"hop": 2, "between_forms": ["A", "A"], "atoms_that_move_A": [["Si", 2.94]], "Si_at_the_top": {"neighbours_A": {"Ag": [2.53, 2.53, 2.53, 2.53]}, "next_atom_beyond_those_A": 3.16, "Voronoi_volume_A3": 20.6, "Bader_charge_e": 0.21}, "top_over_its_two_ends_eV": {"r²SCAN": [0.42, 0.42]}, "top_over_the_lowest_form_eV": {"r²SCAN": 0.42}}], "lowest_route_in_any_direction": {"hops_in_a_repeat": 4, "repeat_A": 2.9, "highest_hop": 2, "migration_barrier_eV": {"r²SCAN": 0.42, "PBEsol": 0.47, "RPBE": 0.38}}}, {"defect": "Si as an interstitial, or on a site beside an interstitial Ag atom", "searched": {"PET-MAD": {"starts": 42, "forms": 2, "paths": 52}, "r²SCAN": {"forms": 1, "paths": 1, "further_tops_looked_at": 11}}, "forms": [{"form": "A", "Si": {"neighbours_A": {"Ag": [2.33, 2.39, 2.39, 2.39, 2.4, 2.5]}, "next_atom_beyond_those_A": 3.31, "Voronoi_volume_A3": 13.5, "from_the_nearest_Ag_site_A": 1.72, "Bader_charge_e": 0.58}, "over_the_lowest_form_eV": {"r²SCAN": 0.0}}], "lowest_form_over_the_lowest_state_of_Si_here_eV": {"r²SCAN": 1.54, "PBEsol": 1.82, "RPBE": 1.19}, "main_hops": [{"hop": 1, "between_forms": ["A", "A"], "atoms_that_move_A": [["Si", 2.95]], "Si_at_the_top": {"neighbours_A": {"Ag": [2.26, 2.26, 2.56, 2.56, 2.56, 2.56]}, "next_atom_beyond_those_A": 3.2, "Voronoi_volume_A3": 14.0, "Bader_charge_e": 0.57}, "top_over_its_two_ends_eV": {"r²SCAN": [0.48, 0.48]}, "top_over_the_lowest_form_eV": {"r²SCAN": 0.48}}], "lowest_route_in_any_direction": {"hops_in_a_repeat": 2, "repeat_A": 2.9, "highest_hop": 1, "migration_barrier_eV": {"r²SCAN": 0.48, "PBEsol": 0.55, "RPBE": 0.43}}}], "at_the_boundary": [{"defect": "Si on a site", "searched": {"PET-MAD": {"starts": 24, "forms": 8}, "r²SCAN": {"forms": 2}}, "forms": [{"form": "A", "Si": {"height_A": 1.42, "neighbours_A": {"Ag": [2.51, 2.65, 2.68, 2.69, 2.71, 2.8, 2.8, 2.86, 3.12, 3.13]}, "next_atom_beyond_those_A": 3.87, "Voronoi_volume_A3": 16.6, "from_the_nearest_Ag_site_A": 0.13, "Bader_charge_e": 0.1}, "over_the_lowest_form_eV": {"r²SCAN": 0.0}}, {"form": "B", "Si": {"height_A": 0.0, "neighbours_A": {"Ag": [2.66, 2.66, 2.68, 2.68, 2.68, 2.69, 2.84, 2.84, 2.94, 2.94]}, "next_atom_beyond_those_A": 3.95, "Voronoi_volume_A3": 15.9, "from_the_nearest_Ag_site_A": 0.05, "Bader_charge_e": 0.05}, "over_the_lowest_form_eV": {"r²SCAN": 0.04}}], "lowest_form_over_the_lowest_state_of_Si_here_eV": {"r²SCAN": 0.14, "PBEsol": 0.17, "RPBE": 0.17}}, {"defect": "Si in place of Ag, with one Ag vacancy", "searched": {"PET-MAD": {"starts": 173, "forms": 157, "paths": 407}, "r²SCAN": {"forms": 21, "paths": 16, "further_tops_looked_at": 18}}, "forms": [{"form": "A", "Si": {"height_A": 0.04, "neighbours_A": {"Ag": [2.59, 2.6, 2.62, 2.63, 2.65, 2.65, 2.75, 2.8, 2.8]}, "next_atom_beyond_those_A": 3.87, "Voronoi_volume_A3": 15.1, "from_the_nearest_Ag_site_A": 0.16, "Bader_charge_e": 0.1}, "emptiest_Ag_site_before_it_was_emptied": {"height_A": 1.32, "neighbours_A": {"Ag": [2.65, 2.78, 2.81, 2.81, 2.81, 2.9, 2.9, 2.91, 3.03, 3.03]}, "next_atom_beyond_those_A": 3.94, "Voronoi_volume_A3": 18.1}, "nearest_atom_to_that_site_now_A": 1.97, "Si_to_that_A": 3.06, "over_the_lowest_form_eV": {"r²SCAN": 0.0}}, {"form": "B", "Si": {"height_A": 1.43, "neighbours_A": {"Ag": [2.47, 2.6, 2.64, 2.65, 2.66, 2.69, 2.69, 2.97, 2.99]}, "next_atom_beyond_those_A": 3.79, "Voronoi_volume_A3": 15.6, "from_the_nearest_Ag_site_A": 0.16, "Bader_charge_e": 0.13}, "emptiest_Ag_site_before_it_was_emptied": {"height_A": 0.0, "neighbours_A": {"Ag": [2.77, 2.77, 2.8, 2.8, 2.8, 2.8, 2.91, 2.91, 2.95, 2.95]}, "next_atom_beyond_those_A": 3.98, "Voronoi_volume_A3": 17.5}, "nearest_atom_to_that_site_now_A": 2.42, "Si_to_that_A": 3.06, "over_the_lowest_form_eV": {"r²SCAN": 0.09}}, {"form": "C", "Si": {"height_A": 1.42, "neighbours_A": {"Ag": [2.51, 2.64, 2.65, 2.69, 2.7, 2.8, 2.83, 2.83, 3.08, 3.13]}, "next_atom_beyond_those_A": 3.84, "Voronoi_volume_A3": 16.5, "from_the_nearest_Ag_site_A": 0.13, "Bader_charge_e": 0.11}, "emptiest_Ag_site_before_it_was_emptied": {"height_A": 1.32, "neighbours_A": {"Ag": [2.65, 2.78, 2.81, 2.81, 2.81, 2.9, 2.9, 2.91, 3.03, 3.03]}, "next_atom_beyond_those_A": 3.94, "Voronoi_volume_A3": 18.1}, "nearest_atom_to_that_site_now_A": 2.23, "Si_to_that_A": 4.1, "over_the_lowest_form_eV": {"r²SCAN": 0.13}}, {"form": "D", "Si": {"height_A": 0.33, "neighbours_A": {"Ag": [2.48, 2.52, 2.59, 2.59, 2.62, 2.68, 2.79, 2.8]}, "next_atom_beyond_those_A": 3.53, "Voronoi_volume_A3": 16.7, "from_the_nearest_Ag_site_A": 2.13, "Bader_charge_e": 0.22}, "emptiest_Ag_site_before_it_was_emptied": {"height_A": 1.32, "neighbours_A": {"Ag": [2.65, 2.78, 2.81, 2.81, 2.81, 2.9, 2.9, 2.91, 3.03, 3.03]}, "next_atom_beyond_those_A": 3.94, "Voronoi_volume_A3": 18.1}, "nearest_atom_to_that_site_now_A": 2.31, "Si_to_that_A": 2.32, "over_the_lowest_form_eV": {"r²SCAN": 0.28}}, {"form": "E", "Si": {"height_A": 2.04, "neighbours_A": {"Ag": [2.6, 2.63, 2.69, 2.7, 2.7, 2.71, 2.8, 2.9, 2.92]}, "next_atom_beyond_those_A": 3.58, "Voronoi_volume_A3": 17.2, "from_the_nearest_Ag_site_A": 0.25, "Bader_charge_e": 0.11}, "emptiest_Ag_site_before_it_was_emptied": {"height_A": 1.32, "neighbours_A": {"Ag": [2.65, 2.78, 2.81, 2.81, 2.81, 2.9, 2.9, 2.91, 3.03, 3.03]}, "next_atom_beyond_those_A": 3.94, "Voronoi_volume_A3": 18.1}, "nearest_atom_to_that_site_now_A": 2.27, "Si_to_that_A": 3.0, "over_the_lowest_form_eV": {"r²SCAN": 0.35}}, {"form": "F", "Si": {"height_A": 1.79, "neighbours_A": {"Ag": [2.56, 2.57, 2.57, 2.61, 2.64, 2.76, 2.77]}, "next_atom_beyond_those_A": 3.17, "Voronoi_volume_A3": 16.8, "from_the_nearest_Ag_site_A": 1.49, "Bader_charge_e": 0.17}, "emptiest_Ag_site_before_it_was_emptied": {"height_A": 0.0, "neighbours_A": {"Ag": [2.77, 2.77, 2.8, 2.8, 2.8, 2.8, 2.91, 2.91, 2.95, 2.95]}, "next_atom_beyond_those_A": 3.98, "Voronoi_volume_A3": 17.5}, "nearest_atom_to_that_site_now_A": 2.21, "Si_to_that_A": 2.62, "host_atoms_well_off_their_sites": 3, "over_the_lowest_form_eV": {"r²SCAN": 0.51}}, {"form": "G", "Si": {"height_A": 2.75, "neighbours_A": {"Ag": [2.57, 2.65, 2.69, 2.7, 2.7, 2.71, 2.73, 2.87, 2.88]}, "next_atom_beyond_those_A": 3.78, "Voronoi_volume_A3": 16.8, "from_the_nearest_Ag_site_A": 0.36, "Bader_charge_e": 0.12}, "emptiest_Ag_site_before_it_was_emptied": {"height_A": 2.43, "neighbours_A": {"Ag": [2.77, 2.78, 2.89, 2.89, 2.9, 2.9, 2.92, 2.92, 2.93, 2.93, 3.27, 3.27]}, "next_atom_beyond_those_A": 4.09, "Voronoi_volume_A3": 17.9}, "nearest_atom_to_that_site_now_A": 1.78, "Si_to_that_A": 4.07, "host_atoms_well_off_their_sites": 2, "over_the_lowest_form_eV": {"r²SCAN": 0.57}}, {"form": "H", "Si": {"height_A": 2.71, "neighbours_A": {"Ag": [2.57, 2.65, 2.68, 2.69, 2.71, 2.73, 2.82, 2.86, 2.87, 3.26]}, "next_atom_beyond_those_A": 3.82, "Voronoi_volume_A3": 16.5, "from_the_nearest_Ag_site_A": 0.34, "Bader_charge_e": 0.11}, "emptiest_Ag_site_before_it_was_emptied": {"height_A": 0.0, "neighbours_A": {"Ag": [2.77, 2.77, 2.8, 2.8, 2.8, 2.8, 2.91, 2.91, 2.95, 2.95]}, "next_atom_beyond_those_A": 3.98, "Voronoi_volume_A3": 17.5}, "nearest_atom_to_that_site_now_A": 2.43, "Si_to_that_A": 5.08, "over_the_lowest_form_eV": {"r²SCAN": 0.59}}], "lowest_form_over_the_lowest_state_of_Si_here_eV": {"r²SCAN": 0.53, "PBEsol": 0.57, "RPBE": 0.43}, "main_hops": [{"hop": 1, "between_forms": ["C", "one that isn't listed"], "atoms_that_move_A": [["Ag", 2.66], ["Ag", 2.57]], "Ag_at_the_top": {"height_A": 1.42, "neighbours_A": {"Ag": [2.7, 2.73, 2.79, 2.79, 2.87, 2.96, 3.01, 3.12, 3.15, 3.23]}, "next_atom_beyond_those_A": 3.77, "Voronoi_volume_A3": 19.5, "Bader_charge_e": -0.01}, "top_over_the_lowest_form_eV": {"r²SCAN": 0.46}}, {"hop": 2, "between_forms": ["C", "D"], "atoms_that_move_A": [["Si", 2.35]], "Si_at_the_top": {"height_A": 0.81, "neighbours_A": {"Ag": [2.46, 2.49, 2.51, 2.53, 2.69, 2.95]}, "next_atom_beyond_those_A": 3.14, "Voronoi_volume_A3": 17.9, "Bader_charge_e": 0.22}, "top_over_its_two_ends_eV": {"r²SCAN": [0.39, 0.24]}, "top_over_the_lowest_form_eV": {"r²SCAN": 0.52}}, {"hop": 3, "between_forms": ["F", "E"], "atoms_that_move_A": [["Ag", 1.89], ["Si", 1.53], ["Ag", 1.36], ["Ag", 1.14]], "Si_at_the_top": {"height_A": 1.98, "neighbours_A": {"Ag": [2.48, 2.55, 2.56, 2.57, 2.58, 2.82, 2.95, 2.95]}, "next_atom_beyond_those_A": 3.3, "Voronoi_volume_A3": 16.0, "Bader_charge_e": 0.2}, "top_over_its_two_ends_eV": {"r²SCAN": [0.14, 0.29]}, "top_over_the_lowest_form_eV": {"r²SCAN": 0.64}}, {"hop": 4, "between_forms": ["one that isn't listed", "one that isn't listed"], "atoms_that_move_A": [["Ag", 2.42]], "Ag_at_the_top": {"height_A": 0.53, "neighbours_A": {"Ag": [2.67, 2.68, 2.68, 2.87, 2.87, 3.05, 3.1]}, "next_atom_beyond_those_A": 3.63, "Voronoi_volume_A3": 21.1, "Bader_charge_e": -0.01}, "top_over_the_lowest_form_eV": {"r²SCAN": 0.72}}, {"hop": 5, "between_forms": ["G", "H"], "atoms_that_move_A": [["Ag", 2.09], ["Ag", 1.04], ["Ag", 0.95]], "Ag_at_the_top": {"height_A": 1.19, "neighbours_A": {"Ag": [2.83, 2.83, 2.87, 2.91, 2.96, 3.21, 3.51]}, "next_atom_beyond_those_A": 3.54, "Voronoi_volume_A3": 23.1, "Bader_charge_e": 0.03}, "top_over_its_two_ends_eV": {"r²SCAN": [0.16, 0.14]}, "top_over_the_lowest_form_eV": {"r²SCAN": 0.73}}, {"hop": 6, "between_forms": ["H", "one that isn't listed"], "atoms_that_move_A": [["Ag", 2.3]], "Ag_at_the_top": {"height_A": 0.65, "neighbours_A": {"Ag": [2.71, 2.75, 2.77, 2.93, 2.96, 2.98, 3.0, 3.22]}, "next_atom_beyond_those_A": 3.52, "Voronoi_volume_A3": 22.0, "Bader_charge_e": 0.02}, "top_over_the_lowest_form_eV": {"r²SCAN": 0.74}}, {"hop": 7, "between_forms": ["one that isn't listed", "one that isn't listed"], "atoms_that_move_A": [["Ag", 2.09], ["Ag", 2.01]], "Ag_at_the_top": {"height_A": 1.24, "neighbours_A": {"Ag": [2.69, 2.7, 2.77, 2.77, 2.9, 2.9, 3.15, 3.26, 3.28]}, "next_atom_beyond_those_A": 3.57, "Voronoi_volume_A3": 20.1, "Bader_charge_e": -0.0}, "top_over_the_lowest_form_eV": {"r²SCAN": 0.74}}], "lowest_route_along_[001]": {"hops_in_a_repeat": 4, "repeat_A": {"[001]": 4.11, "[1-30]": 0.0}, "highest_hop": 2, "migration_barrier_eV": {"r²SCAN": 0.52, "PBEsol": 0.63, "RPBE": 0.44}}, "lowest_route_along_[1-30]": {"hops_in_a_repeat": 15, "repeat_A": {"[001]": 0.0, "[1-30]": 6.49}, "highest_hop": 7, "migration_barrier_eV": {"r²SCAN": 0.74, "PBEsol": 0.89, "RPBE": 0.64}}}, {"defect": "Si as an interstitial, or on a site beside an interstitial Ag atom", "searched": {"PET-MAD": {"starts": 134, "forms": 37, "paths": 354}, "r²SCAN": {"forms": 5, "paths": 6, "further_tops_looked_at": 1}}, "forms": [{"form": "A", "Si": {"height_A": 0.0, "neighbours_A": {"Ag": [2.51, 2.52, 2.56, 2.59, 2.59, 2.59, 2.6, 2.85, 2.85]}, "next_atom_beyond_those_A": 3.36, "Voronoi_volume_A3": 14.2, "from_the_nearest_Ag_site_A": 2.31, "Bader_charge_e": 0.23}, "over_the_lowest_form_eV": {"r²SCAN": 0.0}}, {"form": "B", "Si": {"height_A": 1.38, "neighbours_A": {"Ag": [2.55, 2.57, 2.59, 2.65, 2.66, 2.73, 2.86, 2.91, 2.92]}, "next_atom_beyond_those_A": 3.38, "Voronoi_volume_A3": 16.2, "from_the_nearest_Ag_site_A": 0.29, "Bader_charge_e": 0.14}, "Ag_atom_farthest_off_a_site": {"height_A": 0.26, "neighbours_A": {"Si": [2.55], "Ag": [2.66, 2.67, 2.73, 2.74, 2.75, 2.77, 2.87, 2.92, 3.04]}, "next_atom_beyond_those_A": 3.46, "Voronoi_volume_A3": 15.9, "from_the_nearest_Ag_site_A": 2.15}, "Si_to_that_A": 2.55, "host_atoms_well_off_their_sites": 1, "over_the_lowest_form_eV": {"r²SCAN": 0.32}}, {"form": "C", "Si": {"height_A": 2.03, "neighbours_A": {"Ag": [2.6, 2.62, 2.69, 2.71, 2.73, 2.8, 2.8, 2.84, 2.85, 3.1]}, "next_atom_beyond_those_A": 3.47, "Voronoi_volume_A3": 16.2, "from_the_nearest_Ag_site_A": 0.26, "Bader_charge_e": 0.1}, "Ag_atom_farthest_off_a_site": {"height_A": 0.27, "neighbours_A": {"Ag": [2.65, 2.67, 2.69, 2.73, 2.74, 2.77, 2.8, 2.87, 2.99, 3.04]}, "next_atom_beyond_those_A": 3.55, "Voronoi_volume_A3": 16.4, "from_the_nearest_Ag_site_A": 2.17}, "Si_to_that_A": 4.7, "host_atoms_well_off_their_sites": 1, "over_the_lowest_form_eV": {"r²SCAN": 0.61}}], "lowest_form_over_the_lowest_state_of_Si_here_eV": {"r²SCAN": 0.0, "PBEsol": 0.0, "RPBE": 0.0}, "main_hops": [{"hop": 1, "between_forms": ["B", "B"], "atoms_that_move_A": [["Ag", 2.31], ["Ag", 2.31]], "Ag_at_the_top": {"height_A": 0.27, "neighbours_A": {"Si": [2.56], "Ag": [2.67, 2.69, 2.76, 2.79, 2.81, 2.91, 2.94, 2.97, 3.16]}, "next_atom_beyond_those_A": 3.59, "Voronoi_volume_A3": 17.1, "Bader_charge_e": -0.07}, "top_over_its_two_ends_eV": {"r²SCAN": [0.09, 0.09]}, "top_over_the_lowest_form_eV": {"r²SCAN": 0.42}}, {"hop": 2, "between_forms": ["A", "B"], "atoms_that_move_A": [["Si", 2.3], ["Ag", 2.24]], "Si_at_the_top": {"height_A": 0.79, "neighbours_A": {"Ag": [2.52, 2.53, 2.54, 2.55, 2.58, 2.8, 2.86, 3.12]}, "next_atom_beyond_those_A": 3.28, "Voronoi_volume_A3": 16.2, "Bader_charge_e": 0.21}, "top_over_its_two_ends_eV": {"r²SCAN": [0.49, 0.17]}, "top_over_the_lowest_form_eV": {"r²SCAN": 0.49}}, {"hop": 3, "between_forms": ["A", "C"], "atoms_that_move_A": [["Ag", 2.72], ["Si", 2.57], ["Ag", 2.57], ["Ag", 2.24]], "Si_at_the_top": {"height_A": 1.2, "neighbours_A": {"Ag": [2.51, 2.57, 2.58, 2.58, 2.68, 2.77]}, "next_atom_beyond_those_A": 3.14, "Voronoi_volume_A3": 17.0, "Bader_charge_e": 0.18}, "top_over_its_two_ends_eV": {"r²SCAN": [0.86, 0.25]}, "top_over_the_lowest_form_eV": {"r²SCAN": 0.86}}], "lowest_route_along_[001]": {"hops_in_a_repeat": 3, "repeat_A": {"[001]": 4.11, "[1-30]": 0.0}, "highest_hop": 2, "migration_barrier_eV": {"r²SCAN": 0.49, "PBEsol": 0.57, "RPBE": 0.49}}, "lowest_route_along_[1-30]": {"hops_in_a_repeat": 4, "repeat_A": {"[001]": 0.0, "[1-30]": 6.49}, "highest_hop": 3, "migration_barrier_eV": {"r²SCAN": 0.86, "PBEsol": 1.01, "RPBE": 0.83}}}], "result": {"in the perfect crystal": {"carried_in_r²SCAN_by": "Si in place of Ag, with one Ag vacancy", "activation_energy_eV": {"r²SCAN": 1.16, "PBEsol": 1.36, "RPBE": 0.97}}, "along [001]": {"carried_in_r²SCAN_by": "Si as an interstitial, or on a site beside an interstitial Ag atom", "activation_energy_eV": {"r²SCAN": 0.49, "PBEsol": 0.57, "RPBE": 0.49}}, "along [1-30]": {"carried_in_r²SCAN_by": "Si as an interstitial, or on a site beside an interstitial Ag atom", "activation_energy_eV": {"r²SCAN": 0.86, "PBEsol": 1.01, "RPBE": 0.83}}, "segregation_energy_eV_negative_if_bound": {"r²SCAN": -0.56, "PBEsol": -0.64, "RPBE": -0.54}, "easiest_top_over_the_lowest_state_in_the_perfect_crystal_eV": {"r²SCAN": -0.07, "PBEsol": -0.07, "RPBE": -0.05}, "easiest_direction_less_the_perfect_crystal_eV": {"r²SCAN": -0.67, "PBEsol": -0.79, "RPBE": -0.48}, "agreement": "The methods agree on the sign. In r²SCAN, PBEsol and RPBE the activation energy is lower along the boundary. They span 0.31 eV, or 39% of the largest.", "with_the_segregation_energy_counted": {"about": "That difference plus the segregation energy is the change in the activation energy of the flux of Si, while it's dilute and in equilibrium with the perfect crystal. A strongly bound one soon fills its sites, and then gains less.", "easiest_direction_less_the_perfect_crystal_eV": {"r²SCAN": -1.23, "PBEsol": -1.43, "RPBE": -1.02}, "agreement": "The methods agree on the sign. In r²SCAN, PBEsol and RPBE that flux has a lower activation energy along the boundary. They span 0.41 eV, or 29% of the largest."}, "log10_rates": {"about": "The common logarithm of (kT/h) exp(−E/kT), per second, with that activation energy as E. The prefactor is assumed, and entropies and correlation are left out, so it may be off by a few powers of ten.", "at_100_C": {"easiest direction": {"r²SCAN": 6.3, "PBEsol": 5.2, "RPBE": 6.3, "spread": 1.1}, "perfect crystal": {"r²SCAN": -2.8, "PBEsol": -5.5, "RPBE": -0.2, "spread": 5.3}}, "at_400_C": {"easiest direction": {"r²SCAN": 9.5, "PBEsol": 8.9, "RPBE": 9.5, "spread": 0.6}, "perfect crystal": {"r²SCAN": 4.5, "PBEsol": 3.0, "RPBE": 5.9, "spread": 2.9}}}}, "structures": {"of": "Si as an interstitial, or on a site beside an interstitial Ag atom, at the boundary, relaxed in r²SCAN", "cell_A": [[8.2101, 6.4907, 0.0], [-8.2101, 6.4907, 0.0], [0.0, 0.0, 26.7494]], "boundary_at_z_A": 13.37, "symbols": "Ag Ag Ag Ag Ag Ag Ag Ag Ag Ag Ag Ag Ag Ag Ag Ag Ag Ag Ag Ag Ag Ag Ag Ag Ag Ag Ag Ag Ag Ag Ag Ag Ag Ag Ag Ag Ag Ag Ag Ag Ag Ag Ag Ag Ag Ag Ag Ag Ag Ag Ag Ag Ag Ag Ag Ag Ag Ag Ag Ag Ag Ag Ag Ag Ag Ag Ag Ag Ag Ag Ag Ag Ag Ag Ag Ag Ag Ag Ag Ag Ag Ag Ag Ag Ag Ag Ag Ag Ag Ag Ag Ag Ag Ag Ag Ag Ag Ag Ag Ag Ag Ag Ag Ag Ag Ag Ag Ag Ag Ag Ag Ag Ag Ag Ag Ag Ag Ag Ag Ag Ag Ag Ag Ag Ag Ag Ag Ag Ag Ag Ag Ag Ag Ag Ag Ag Ag Ag Ag Ag Ag Ag Ag Ag Ag Ag Ag Ag Ag Ag Ag Ag Ag Ag Ag Ag Ag Ag Ag Ag Si", "lowest_form_A": [[-3.08, 10.75, 0.0], [-1.03, 8.63, 0.0], [-3.08, 6.84, 1.32], [-1.03, 11.35, 1.8], [-1.03, 11.35, 24.95], [-3.08, 6.84, 25.42], [1.03, 4.26, 0.0], [3.08, 2.14, 0.0], [1.03, 0.36, 1.32], [3.08, 4.86, 1.8], [3.08, 4.86, 24.95], [1.03, 0.36, 25.42], [1.03, 10.75, 0.0], [3.08, 8.63, 0.0], [1.03, 6.84, 1.32], [3.08, 11.35, 1.8], [3.08, 11.35, 24.95], [1.03, 6.84, 25.42], [5.13, 10.75, 0.0], [7.18, 8.63, 0.0], [5.13, 6.84, 1.32], [7.18, 11.35, 1.8], [7.18, 11.35, 24.95], [5.13, 6.84, 25.42], [-3.08, 9.4, 2.42], [-1.03, 7.49, 3.11], [-3.08, 11.98, 3.78], [-1.02, 10.06, 4.4], [-3.08, 8.11, 5.03], [-1.02, 12.65, 5.71], [-3.07, 10.7, 6.35], [-1.02, 8.75, 6.99], [-3.08, 6.8, 7.62], [-1.02, 11.34, 8.31], [-3.07, 9.39, 8.93], [-1.02, 7.46, 9.58], [-3.08, 11.96, 10.2], [-1.03, 10.02, 10.92], [-3.11, 8.12, 11.56], [-1.1, 12.57, 12.02], [-1.07, 8.68, 13.37], [-3.14, 10.76, 13.37], [-1.1, 12.57, 14.73], [-3.1, 8.13, 15.18], [-1.03, 10.02, 15.82], [-3.07, 11.97, 16.55], [-1.02, 7.46, 17.17], [-3.07, 9.39, 17.81], [-1.02, 11.34, 18.44], [-3.07, 6.81, 19.13], [-1.02, 8.75, 19.75], [-3.07, 10.7, 20.39], [-1.02, 12.65, 21.04], [-3.07, 8.11, 21.72], [-1.02, 10.06, 22.35], [-3.08, 11.98, 22.97], [-1.03, 7.5, 23.64], [-3.08, 9.4, 24.33], [1.02, 2.91, 2.42], [3.08, 1.0, 3.12], [1.02, 5.49, 3.77], [3.08, 3.57, 4.39], [1.03, 1.62, 5.04], [3.08, 6.16, 5.7], [1.02, 4.22, 6.33], [3.09, 2.27, 6.97], [1.02, 0.32, 7.64], [3.08, 4.85, 8.3], [1.03, 2.94, 8.89], [3.1, 0.98, 9.55], [1.03, 5.46, 10.27], [3.11, 3.58, 10.91], [1.03, 1.71, 11.38], [3.12, 6.12, 12.04], [2.99, 2.25, 13.37], [1.02, 4.47, 13.38], [3.13, 6.12, 14.7], [1.03, 1.72, 15.37], [3.12, 3.58, 15.84], [1.03, 5.46, 16.48], [3.1, 0.99, 17.2], [1.03, 2.94, 17.86], [3.08, 4.86, 18.45], [1.03, 0.32, 19.11], [3.08, 2.27, 19.78], [1.03, 4.22, 20.42], [3.08, 6.16, 21.05], [1.03, 1.62, 21.71], [3.08, 3.57, 22.35], [1.03, 5.49, 22.98], [3.08, 1.0, 23.64], [1.03, 2.91, 24.33], [1.03, 9.4, 2.42], [3.08, 7.5, 3.11], [1.03, 11.98, 3.78], [3.08, 10.06, 4.4], [1.02, 8.11, 5.04], [3.08, 12.65, 5.71], [1.02, 10.7, 6.36], [3.07, 8.75, 6.99], [1.02, 6.79, 7.65], [3.07, 11.34, 8.31], [1.02, 9.38, 8.96], [3.08, 7.46, 9.58], [1.02, 11.96, 10.23], [3.08, 10.02, 10.92], [1.03, 8.08, 11.59], [3.15, 12.57, 12.02], [3.12, 8.67, 13.37], [1.03, 10.6, 13.35], [3.17, 12.57, 14.72], [1.03, 8.09, 15.15], [3.08, 10.02, 15.82], [1.03, 11.97, 16.52], [3.08, 7.46, 17.17], [1.03, 9.39, 17.78], [3.07, 11.34, 18.44], [1.03, 6.8, 19.1], [3.07, 8.75, 19.75], [1.03, 10.7, 20.39], [3.08, 12.65, 21.04], [1.03, 8.11, 21.71], [3.08, 10.06, 22.34], [1.03, 11.98, 22.97], [3.08, 7.5, 23.64], [1.03, 9.4, 24.33], [5.13, 9.4, 2.42], [7.18, 7.49, 3.11], [5.13, 11.98, 3.78], [7.18, 10.06, 4.39], [5.13, 8.11, 5.03], [7.18, 12.65, 5.7], [5.12, 10.7, 6.35], [7.18, 8.76, 6.97], [5.12, 6.8, 7.62], [7.18, 11.35, 8.29], [5.12, 9.39, 8.93], [7.16, 7.48, 9.55], [5.12, 11.97, 10.2], [7.15, 10.07, 10.91], [5.16, 8.12, 11.57], [7.14, 12.61, 12.04], [7.28, 8.74, 13.37], [5.19, 10.75, 13.37], [7.14, 12.61, 14.71], [5.16, 8.12, 15.18], [7.15, 10.07, 15.83], [5.13, 11.97, 16.55], [7.17, 7.48, 17.2], [5.12, 9.39, 17.81], [7.18, 11.35, 18.45], [5.13, 6.81, 19.13], [7.18, 8.76, 19.77], [5.12, 10.7, 20.39], [7.19, 12.65, 21.05], [5.13, 8.11, 21.72], [7.18, 10.06, 22.35], [5.13, 11.98, 22.97], [7.18, 7.49, 23.64], [5.13, 9.4, 24.33], [1.03, 0.18, 13.38]], "top_of_the_easiest_route_A": [[-3.08, 10.75, 0.0], [-1.03, 8.63, 0.0], [-3.08, 6.84, 1.32], [-1.03, 11.35, 1.8], [-1.03, 11.35, 24.95], [-3.08, 6.84, 25.42], [1.03, 4.26, 0.0], [3.08, 2.14, 0.0], [1.03, 0.36, 1.32], [3.08, 4.86, 1.8], [3.08, 4.86, 24.95], [1.03, 0.36, 25.42], [1.03, 10.75, 0.0], [3.08, 8.63, 0.0], [1.03, 6.84, 1.32], [3.08, 11.35, 1.8], [3.08, 11.35, 24.95], [1.03, 6.84, 25.42], [5.13, 10.75, 0.0], [7.18, 8.63, 0.0], [5.13, 6.84, 1.32], [7.18, 11.35, 1.8], [7.18, 11.35, 24.95], [5.13, 6.84, 25.42], [-3.07, 9.39, 2.42], [-1.02, 7.47, 3.11], [-3.07, 11.95, 3.77], [-1.01, 10.02, 4.4], [-3.06, 8.07, 5.03], [-1.01, 12.6, 5.69], [-3.06, 10.64, 6.34], [-1.0, 8.69, 6.99], [-3.06, 6.73, 7.62], [-1.0, 11.27, 8.28], [-3.06, 9.3, 8.92], [-1.0, 7.36, 9.56], [-3.05, 11.87, 10.2], [-0.99, 9.9, 10.83], [-3.09, 7.95, 11.53], [-0.9, 12.45, 11.94], [-1.01, 8.64, 13.32], [-3.11, 10.48, 12.87], [-2.31, 12.7, 14.2], [-3.08, 8.19, 15.14], [-1.1, 10.32, 15.61], [-3.14, 12.09, 16.69], [-1.05, 7.57, 17.12], [-3.06, 9.47, 17.77], [-1.05, 11.42, 18.45], [-3.09, 6.86, 19.08], [-1.05, 8.81, 19.74], [-3.1, 10.76, 20.38], [-1.04, 12.71, 21.05], [-3.09, 8.15, 21.7], [-1.04, 10.09, 22.34], [-3.09, 12.01, 22.97], [-1.03, 7.52, 23.64], [-3.08, 9.41, 24.32], [1.03, 2.9, 2.41], [3.08, 0.99, 3.11], [1.03, 5.46, 3.77], [3.09, 3.53, 4.39], [1.04, 1.58, 5.02], [3.09, 6.11, 5.7], [1.03, 4.15, 6.34], [3.09, 2.2, 6.98], [1.05, 0.25, 7.6], [3.09, 4.78, 8.28], [1.03, 2.83, 8.93], [3.09, 0.89, 9.54], [1.06, 5.38, 10.25], [3.06, 3.46, 10.86], [1.03, 1.53, 11.53], [3.13, 6.0, 12.08], [3.03, 2.21, 13.34], [1.02, 4.36, 13.43], [3.1, 6.22, 14.75], [1.07, 1.85, 15.27], [3.14, 3.66, 15.8], [1.04, 5.55, 16.5], [3.1, 1.07, 17.18], [1.02, 2.99, 17.83], [3.04, 4.92, 18.48], [1.0, 0.4, 19.1], [3.08, 2.32, 19.75], [1.01, 4.26, 20.4], [3.06, 6.22, 21.05], [1.02, 1.66, 21.7], [3.07, 3.6, 22.34], [1.02, 5.52, 22.97], [3.08, 1.02, 23.64], [1.03, 2.92, 24.32], [1.03, 9.39, 2.42], [3.08, 7.48, 3.11], [1.03, 11.95, 3.77], [3.09, 10.02, 4.4], [1.04, 8.07, 5.04], [3.1, 12.6, 5.69], [1.04, 10.64, 6.35], [3.1, 8.68, 6.98], [1.05, 6.72, 7.63], [3.12, 11.26, 8.27], [1.07, 9.29, 8.92], [3.12, 7.36, 9.58], [1.1, 11.86, 10.14], [3.14, 9.94, 10.89], [1.08, 7.99, 11.56], [3.1, 12.51, 12.02], [3.15, 8.64, 13.34], [1.14, 10.59, 13.07], [3.02, 12.71, 14.69], [0.99, 8.18, 15.16], [2.91, 10.18, 15.77], [0.94, 12.11, 16.55], [3.03, 7.6, 17.2], [0.95, 9.5, 17.76], [3.03, 11.42, 18.42], [1.0, 6.88, 19.1], [3.04, 8.83, 19.77], [1.0, 10.76, 20.38], [3.06, 12.7, 21.03], [1.01, 8.16, 21.71], [3.06, 10.1, 22.35], [1.02, 12.01, 22.96], [3.07, 7.52, 23.64], [1.02, 9.41, 24.33], [5.13, 9.39, 2.41], [7.19, 7.48, 3.11], [5.14, 11.95, 3.77], [7.19, 10.03, 4.39], [5.14, 8.07, 5.03], [7.2, 12.6, 5.7], [5.15, 10.64, 6.34], [7.2, 8.69, 6.96], [5.15, 6.73, 7.62], [7.2, 11.26, 8.3], [5.16, 9.3, 8.94], [7.21, 7.39, 9.53], [5.15, 11.87, 10.22], [7.2, 9.96, 10.94], [5.2, 7.98, 11.57], [7.2, 12.51, 12.04], [7.21, 8.68, 13.42], [5.16, 10.82, 13.37], [7.17, 12.67, 14.69], [5.04, 8.49, 15.32], [7.2, 10.18, 15.83], [5.08, 12.02, 16.46], [7.12, 7.56, 17.09], [5.11, 9.52, 17.87], [7.17, 11.44, 18.43], [5.11, 6.91, 19.16], [7.17, 8.82, 19.75], [5.11, 10.76, 20.41], [7.17, 12.7, 21.04], [5.12, 8.16, 21.72], [7.18, 10.09, 22.34], [5.12, 12.01, 22.97], [7.18, 7.52, 23.65], [5.13, 9.41, 24.33], [0.27, -0.27, 14.16]]}, "notes_on_the_results": {"doubts": ["For Si as an interstitial, or on a site beside an interstitial Ag atom, at the boundary: its highest hop along [1-30] moves 4 atoms at once, by 10.1 Å in all, in a cell only 10.5 Å wide, so its barrier may depend on that width."]}, "run_times": ["search for forms and paths on the learned potential PET-MAD, 27 runs (107 to 161 atoms): 2 to 1,102 s each on 8 vCPUs (AMD EPYC, Intel Xeon).", "search for forms and paths on the learned potential PET-MAD, 2 runs (159 to 161 atoms): 2,452 to 3,345 s each on 16 vCPUs (Intel Xeon).", "force constants on the learned potential PET-MAD, from which DFT's optimiser starts, 21 runs (159 to 161 atoms): 57 to 245 s each on 8 vCPUs (AMD EPYC, Intel Xeon).", "r²SCAN relaxations of forms, paths and saddles in the DFT code, 26 runs (159 to 161 atoms): 9 to 105 s each on one H100.", "r²SCAN single point, with a search for lower electronic states, in the DFT code, 31 runs (107 to 161 atoms): 31 to 66 s each on one H100.", "PBEsol stresses of the perfect crystal, for its lattice, in the DFT code (1 atoms): 7 s on 16 vCPUs (AMD EPYC).", "PBEsol single point, with a search for lower electronic states, in the DFT code, 17 runs (107 to 161 atoms): 19 to 44 s each on one H100.", "RPBE stresses of the perfect crystal, for its lattice, in the DFT code (1 atoms): 5 s on 16 vCPUs (AMD EPYC).", "RPBE single point, with a search for lower electronic states, in the DFT code, 17 runs (107 to 161 atoms): 13 to 39 s each on one H100.", "r²SCAN single point, with a search for lower electronic states, in the DFT code, 2 runs (108 to 160 atoms): 186 to 628 s each on 16 vCPUs (AMD EPYC).", "PBEsol single point, with a search for lower electronic states, in the DFT code (160 atoms): 25 s on one H200.", "RPBE single point, with a search for lower electronic states, in the DFT code (160 atoms): 32 s on one H200.", "r²SCAN relaxations of forms, paths and saddles in the DFT code, 12 runs (107 to 109 atoms): 116 to 846 s each on 8 vCPUs (AMD EPYC 9755).", "PBEsol single point, with a search for lower electronic states, in the DFT code (108 atoms): 62 s on 16 vCPUs (AMD EPYC).", "RPBE single point, with a search for lower electronic states, in the DFT code (108 atoms): 65 s on 16 vCPUs (AMD EPYC)."]}